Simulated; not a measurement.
{"series": "Co adatoms on faces of Cu", "what_changes": "the face", "about": "These values are gathered from the members' own records, and the series may have further members that aren't given here. A pair of members is compared in the methods that have both. The methods disagree on it if two put it in opposite orders, each by more than any stated margin, and it's otherwise too close to tell if one is within that margin. Signs are counted likewise. A percentage is null where the mean size is within the margin. Agreement between methods doesn't show that they're right.", "quantities": [{"quantity": "barrier for hopping, in the easiest direction, in eV", "methods_and_checks": ["Plane-wave PAW in the DFT code. Sites and paths were searched on a learned potential that was corrected to each member's first method, and were converged in every semilocal one, while any hybrid's values are single points. A barrier for hopping is the highest saddle on the lowest route that was found from the adatom's lowest site to a copy of it, less that site's energy. On flat faces, mostly of metals, r²SCAN+rVV10's barriers have a median error of 26% against 87 measurements, which misses our mark of 20%."], "members": [{"member": "Cu(100)", "r²SCAN+rVV10": 0.624, "PBEsol": 0.758, "RPBE": 0.573}, {"member": "Cu(110)", "note": "Its own record lists a doubt, and the adatom is only metastable on the surface.", "r²SCAN+rVV10": 0.352, "PBEsol": 0.36}, {"member": "Cu(111)", "r²SCAN+rVV10": 0.037, "PBEsol": 0.05, "RPBE": 0.042}]}, {"quantity": "barrier for exchange with a surface atom, in eV", "methods_and_checks": ["Plane-wave PAW in the DFT code. Sites and paths were searched on a learned potential that was corrected to each member's first method, and were converged in every semilocal one, while any hybrid's values are single points. In an exchange the adatom takes a surface atom's place, and that atom becomes the adatom. On flat faces, mostly of metals, r²SCAN+rVV10's barriers have a median error of 26% against 87 measurements, which misses our mark of 20%."], "members": [{"member": "Cu(100)", "r²SCAN+rVV10": 0.934, "PBEsol": 0.824, "RPBE": 0.712}, {"member": "Cu(110)", "note": "Its own record lists a doubt, and the adatom is only metastable on the surface.", "r²SCAN+rVV10": 0.358, "PBEsol": 0.37, "RPBE": 0.3}], "agreement": {"margin": 0.02, "all methods": {"on_each_member's_sign": {"agree": 2, "disagree": 0}, "on_each_pair's_order": {"agree": 1, "disagree": 0}}, "PBEsol against r²SCAN+rVV10": {"on_each_member's_sign": {"agree": 2, "disagree": 0}, "on_each_pair's_order": {"agree": 1, "disagree": 0}, "mean_difference": -0.049, "mean_absolute_difference_as_percent_of_the_mean_size": 9.4, "mean_absolute_difference_in_changes_between_members_as_percent_of_their_mean_size": 21.2}, "RPBE against r²SCAN+rVV10": {"on_each_member's_sign": {"agree": 2, "disagree": 0}, "on_each_pair's_order": {"agree": 1, "disagree": 0}, "mean_difference": -0.14, "mean_absolute_difference_as_percent_of_the_mean_size": 21.7, "mean_absolute_difference_in_changes_between_members_as_percent_of_their_mean_size": 28.5}}}, {"quantity": "adsorption energy, in eV", "methods_and_checks": ["Plane-wave PAW in the DFT code. Sites and paths were searched on a learned potential that was corrected to each member's first method, and were converged in every semilocal one, while any hybrid's values are single points. An adsorption energy is from the clean slab and the free atom, and is negative where the atom binds. Against 26 measured adsorption energies of metal atoms, nearly all on metals, r²SCAN+rVV10's median error is 26% (0.53 eV; always guessing the measured median gives 15%), and it binds too strongly in 21. That misses our mark of 10%."], "members": [{"member": "Cu(100)", "r²SCAN+rVV10": -3.412, "PBEsol": -3.704, "RPBE": -2.613}, {"member": "Cu(110)", "note": "Its own record lists a doubt, and the adatom is only metastable on the surface.", "r²SCAN+rVV10": -3.781, "PBEsol": -4.135, "RPBE": -2.979}, {"member": "Cu(111)", "r²SCAN+rVV10": -3.142, "PBEsol": -3.315, "RPBE": -2.401}], "agreement": {"margin": 0.02, "all methods": {"on_each_member's_sign": {"agree": 3, "disagree": 0}, "on_each_pair's_order": {"agree": 3, "disagree": 0}}, "PBEsol against r²SCAN+rVV10": {"on_each_member's_sign": {"agree": 3, "disagree": 0}, "on_each_pair's_order": {"agree": 3, "disagree": 0}, "mean_difference": -0.273, "mean_absolute_difference_as_percent_of_the_mean_size": 7.9, "mean_absolute_difference_in_changes_between_members_as_percent_of_their_mean_size": 28.3}, "RPBE against r²SCAN+rVV10": {"on_each_member's_sign": {"agree": 3, "disagree": 0}, "on_each_pair's_order": {"agree": 3, "disagree": 0}, "mean_difference": 0.781, "mean_absolute_difference_as_percent_of_the_mean_size": 22.7, "mean_absolute_difference_in_changes_between_members_as_percent_of_their_mean_size": 9.5}}}]}